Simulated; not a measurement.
{"formula": "Cs2Mg3NpF12", "space_group": "R-3m", "property": "refractive index and optical absorption", "method": {"name": "r²SCAN by independent particles, moved to HSE06's gap, without excitons, local fields, phonons or spin–orbit coupling", "program": "dft", "known_error": "We have no test on magnets, and in our tests on 54 other crystals with direct gaps over 1.2 eV, it missed the refractive index measured below the gap by 3% on average."}, "notes": ["Spin–orbit coupling, which is left out, splits a partly filled f shell, and may change the gap and this spectrum markedly.", "The onsets share the error of HSE06's gap. We have no test on such magnets, and in our tests on four magnetic dioxides of actinides HSE06 missed the measured gap by 0.3 eV on average.", "The remaining notes are on the crystal's structure and ground state.", "A partly filled 5f shell has several states in r²SCAN, and a calculation can end in one that is up to 0.1 eV per atom above the lowest, with another gap and another ranking of the magnetic orders.", "The ground state's moments on neptunium are the spins alone, without the orbital moments that spin–orbit coupling brings. The real moments on neptunium, and their order, may be quite different, or they may vanish.", "r²SCAN puts the filled 5f levels of neptunium too high and the empty ones too low, so the real gap may be much wider than r²SCAN's, as it was by 1.5 to 2 eV in our tests of three dioxides.", "With spin–orbit coupling a gap in r²SCAN is usually too narrow, so it needn't be nearer the real one than the gap without.", "r²SCAN can choose the wrong magnetic order, or give one to a crystal that really has none."], "caution": "Some of these results are doubtful; see the notes after them.", "values": {"refractive_index_at_long_wavelengths": 1.45, "electronic_permittivity": 2.1, "refractive_index_at_589_nm": 1.46, "refractive_index_at_589_nm_by_polarisation": {"across c": 1.46, "along c": 1.45}, "birefringence_at_long_wavelengths": 0.01, "birefringence_at_589_nm": 0.01, "abbe_number": 88, "onset_of_direct_absorption_at_1_per_μm_eV": 6.41, "onset_above_band_gap_eV": 2.23, "onset_of_direct_absorption_at_10_per_μm_eV": 7.94, "direct_absorption_at_589_nm_per_μm": 0, "efficiency_of_an_ideal_solar_cell_0.5_μm_thick_by_direct_absorption_percent": 0.0}, "structure": {"cell": {"a": 7.423, "c": 18.601}, "sites": [["Cs", "6c", 0, 0, 0.3985], ["Mg", "9d", 0.5, 0, 0.5], ["Np", "3a", 0, 0, 0], ["F", "18h", 0.1261, 0.8739, 0.1694], ["F", "18h", 0.1489, 0.8511, 0.9437]], "relaxed_in": "r²SCAN", "starting_structure": "a calculated one from the Alexandria database"}, "ground_state": {"method": "r²SCAN", "program": "dft", "energy_above_hull_meV_per_atom": 30, "magnetic_order": "antiferromagnetic", "kind_of_order_is_decided_in_this_method": false}, "notes_on_the_results": {"notes": ["Every transition is moved up by 2.20 eV, which makes the least direct gap 4.18 eV, as in HSE06. That is also its band gap.", "The transition across r²SCAN's least direct gap is forbidden or nearly so: its Kane energy 2|p|²/m is under 0.01 eV. No transition at that point up to 3.0 eV higher has a mean Kane energy of 1 eV.", "Direct absorption that is under 1 per μm, but can still matter in a thick piece, begins at the least direct gap of 4.18 eV.", "The polarisations' onsets lie close together: their spread, from where one reaches 1 per μm to where all do, is 0.02 eV.", "Up to 11 eV, the mean ε₂, smoothed by 0.1 eV, has peaks of 0.43 at 8.0 eV, 0.66 at 8.6 eV, 0.66 at 8.9 eV and 0.85 at 10.2 eV.", "The shift exceeds the gap that it corrects, so the strength of the absorption near the edge is uncertain. Where that absorption is strong, the index is uncertain too, even at long wavelengths. In a magnet one shift for all transitions is crude, and those within an ion's own shell, which colour many such crystals, are missing. With Np, spin–orbit coupling could lower the edge by anything from almost nothing to about 1.2 eV, and no value from this spectrum is corrected for that. If p, d or f levels of Np form a band edge, spin–orbit coupling mixes them, which can brighten a weak or forbidden transition, though not one that parity forbids. r²SCAN misplaces the f levels of Np, so the transitions from or to them are unreliable.", "The remaining notes are on the crystal's structure and ground state.", "The ground state's band edges weren't searched for again with spin–orbit coupling, so its gap with that may be too wide.", "Its orders lie further apart than couplings of spins could put them, mostly by their fillings of the 5f orbitals, so the order is in doubt."]}, "run_times": {"this_property": ["HSE06 single point with band energies, 2 runs (36 atoms, 15 k-points, bands at 5 k-points, spin-polarised): 12 min each on 32 vCPUs (Intel Xeon).", "PBEsol+U single point, 2 runs (36 atoms, 4 k-points, spin-polarised): 17 to 61 s each on 4 vCPUs (Intel Xeon).", "PBEsol+U single point (36 atoms, 4 k-points, spin-polarised): 73 s on 16 vCPUs (Intel Xeon).", "PBEsol+U search for the lowest filling of the orbitals (36 atoms, 4 k-points, spin-polarised, light settings): 5.1 min on 4 vCPUs (Intel Xeon).", "r²SCAN single point with independent-particle optics, 2 runs (36 atoms, 64 k-points, spin-polarised): 2.2 min (1 k-point for the optics, 78 empty bands) and 52 min (144 empty bands, k·p interpolation between the k-points) on 16 vCPUs (Intel Xeon).", "Together these used 28 vCPU-hours."]}}